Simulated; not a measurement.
{"formula": "AgInTeS", "space_group": "I2_12_12_1", "property": "piezoelectric response", "method": {"name": "r²SCAN+rVV10, from the Berry phases and stresses of strained cells, the Born charges and the vibrations at Γ, at 0 K, with the response to a field in r²SCAN", "program": "dft", "known_error": "In our tests of r²SCAN on three crystals like wurtzite, d₃₃ was 2 to 20% from the measured one, and a soft crystal's coefficients, or those whose electrons' and atoms' parts largely cancel, can be much further off."}, "notes": ["The values leave out spin–orbit coupling.", "The remaining notes are on the crystal's structure and ground state.", "r²SCAN+rVV10 puts Cu's and Ag's filled d levels too high, so such a compound's gap is typically 0.6 to 1.1 eV too narrow, and can close.", "With spin–orbit coupling a gap in r²SCAN+rVV10 is usually too narrow, so it needn't be nearer the real one than the gap without."], "caution": "Some of these results are doubtful; see the notes after them.", "values": {"largest_longitudinal_e_C_per_m2": null, "largest_longitudinal_d_pC_per_N": null, "largest_shear_d_pC_per_N": null, "size_of_hydrostatic_d_pC_per_N": null, "largest_longitudinal_g_mV_m_per_N": null, "largest_thickness_coupling_k2_percent": null, "largest_shear_thickness_coupling_k2_percent": null, "largest_clamped_film_e31f_C_per_m2": null, "largest_harvesting_figure_GPa": null, "e_C_per_m2": null, "d_pC_per_N": null}, "structure": {"cell": {"a": 6.017, "b": 6.318, "c": 11.949}, "sites": [["Ag", "4c", 0, 0.25, 0.0927], ["In", "4c", 0, 0.25, 0.6194], ["Te", "4a", 0.7733, 0, 0.25], ["S", "4b", 0.25, 0.975, 0]], "relaxed_in": "r²SCAN+rVV10", "starting_structure": "a calculated one, made by putting other elements into a structure from the Materials Project or the Crystallography Open Database and relaxing it with the learned potential PET-OMat"}, "ground_state": {"method": "r²SCAN+rVV10", "program": "dft", "energy_above_hull_meV_per_atom": 44, "magnetic_order": "none"}, "notes_on_the_results": {"notes": ["No reliable coefficients were found. The lowest vibration at Γ has a frequency of 6i cm⁻¹, which is within its error of zero, so the calculation can't tell whether the crystal would distort. That vibration's kinetic energy is 69% Ag, 15% Te and 11% In."]}, "run_times": {"this_property": ["r²SCAN+rVV10 finite-difference Γ-point phonons with their ground state, 2 runs (8 atoms): 1.9 min (180 k-points) and 5.5 min (720 k-points) on 16 vCPUs (AMD EPYC).", "r²SCAN DFPT permittivity and Born charges with their ground state (8 atoms, 180 k-points, further k-points of its own for the field's response): 64 s on 16 vCPUs (AMD EPYC).", "Together these used 2.3 vCPU-hours."]}}